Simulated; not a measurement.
{"formula": "K4Np3PuS8", "space_group": "R-3m", "property": "effective masses", "method": {"name": "r²SCAN+rVV10 without spin–orbit coupling or phonons, as the bare bands' conductivity masses, averaged over each edge's carriers at 300 K", "program": "The DFT code and BoltzTraP2 26.3.1", "known_error": "We have no test on magnets or on bands as narrow as its electrons', whose masses depend strongly on the functional, and whose real carriers often hop as small polarons."}, "notes": ["A carrier's mass is the harmonic mean over directions.", "The distance to the next band is the least at one k-point, among the states within 0.1 eV of the edge.", "The masses are averaged over magnetic domains.", "A density-of-states mass is that of one band with both spins which would hold as many carriers.", "The moments are held in their order, which a real crystal may have lost at 300 K. Another order, even of nearly the same energy, can halve or double a heavy mass.", "Values are capped at 50 mₑ. A heavier mass is only rough, and the interpolation's noise can make it far too light.", "The calculated cell is nearly 4 copies of a smaller one. That folds the bands, so the next band can be the same one, brought from another wavevector.", "In reality an actinide's 5f bands are much changed by spin–orbit coupling and by correlation, which are left out, so the figures for any edge that is made of them are only a rough guide.", "The remaining notes are on the crystal's structure and ground state.", "A partly filled 5f shell has several states in r²SCAN, and a calculation can end in one that is up to 0.1 eV per atom above the lowest, with another gap and another ranking of the magnetic orders.", "The ground state's moments on neptunium and plutonium are the spins alone, without the orbital moments that spin–orbit coupling brings. The real moments on neptunium and plutonium, and their order, may be quite different, or they may vanish.", "r²SCAN puts the filled 5f levels of neptunium and plutonium too high and the empty ones too low, so the real gap may be much wider than r²SCAN's.", "r²SCAN+rVV10 can choose the wrong magnetic order, or give one to a crystal that really has none."], "caution": "Some of these results are doubtful; see the notes after them.", "structure": {"cell": {"a": 8.288, "c": 21.755}, "sites": [["K", "3a", 0, 0, 0], ["K", "9e", 0.5, 0, 0], ["Np", "9d", 0.5, 0, 0.5], ["Pu", "3b", 0, 0, 0.5], ["S", "6c", 0, 0, 0.2363], ["S", "18h", 0.1667, 0.8333, 0.0976]], "relaxed_in": "r²SCAN+rVV10", "starting_structure": "a calculated one from the Alexandria database"}, "values": {"electron_mass_mₑ": 6.0, "electron_masses_by_direction_mₑ": {"in the ab plane": 4.0, "along c": "over 50"}, "electron_density_of_states_mass_mₑ": 7.0, "effective_density_of_conduction_states_at_300_K_per_cm3": 4.6e+20, "distance_to_the_next_conduction_band_of_its_spin_eV": 0.02, "distance_to_the_conduction_bottom_of_the_other_spin_eV": 0.68, "hole_mass_mₑ": 0.94, "hole_masses_by_direction_mₑ": {"in the ab plane": 0.63, "along c": 40}, "hole_density_of_states_mass_mₑ": 1.5, "effective_density_of_valence_states_at_300_K_per_cm3": 4.5e+19, "distance_to_the_next_valence_band_of_its_spin_eV": 0.09, "distance_to_the_valence_top_of_the_other_spin_eV": 2.34}, "ground_state": {"method": "r²SCAN+rVV10", "program": "dft", "energy_above_hull_meV_per_atom": 0, "magnetic_order": "ferromagnetic", "kind_of_order_is_decided_in_this_method": false}, "notes_on_the_results": {"notes": ["Electrons: 4.02 mₑ in the ab plane and over 180 along c, with a harmonic mean of 5.96. Their density-of-states mass, that of one band with both spins which would hold as many carriers as all their valleys do, is 6.96 mₑ. At the edge's own wavevector, the next band of its spin lies 0.14 eV higher. Among the states within 0.1 eV of the edge, that vertical distance falls to about 0.02 eV. The other spin's edge lies about 0.68 eV higher.", "The gap of these bands, 0.39 eV, is well under HSE06's, 1.40, so their edges may be other states than the real ones, or have other shapes.", "The remaining notes are on the crystal's structure and ground state.", "The magnetic order is undecided, since an order that lay near or below parallel spins in rougher runs has no final run on this structure."]}, "run_times": {"this_property": ["r²SCAN+rVV10 single point with band energies, with its SCF unconverged, 14 runs (16 atoms, 8×8×8 k-mesh, spin-polarised): from 8.1 min (bands at 320 k-points) to 33 min (bands at 39 k-points) on 16 vCPUs (Intel Xeon), summing to 4.4 h.", "r²SCAN+rVV10 single point with band energies, 7 runs (16 atoms, 8×8×8 k-mesh, spin-polarised): from 14 min (bands at 39 k-points) to 31 min (bands at 320 k-points) on 32 vCPUs, summing to 2.2 h.", "BoltzTraP2, band interpolation and Boltzmann transport (16 atoms, 11 bands, 686 irreducible k-points): 19 s on 4 vCPUs (AMD EPYC).", "Together these used 141 vCPU-hours."]}}